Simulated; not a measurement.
{"formula": "K2CuH2F8", "space_group": "P2_1/c", "property": "refractive index and optical absorption", "method": {"name": "r²SCAN by independent particles, moved to HSE06's gap, without excitons, local fields, phonons or spin–orbit coupling", "program": "dft", "known_error": "We have no test on magnets, and in our tests on 54 other crystals with direct gaps over 1.2 eV, it missed the refractive index measured below the gap by 3% on average."}, "notes": ["The onsets share the error of HSE06's gap. In our tests on 44 magnetic insulators of 3d metals, HSE06 missed the measured gap, mostly an edge of absorption, by 0.7 eV on average, and was usually too wide.", "Coordinates of k are in the reciprocal axes of the conventional cell.", "The remaining notes are on the crystal's structure and ground state.", "r²SCAN can choose the wrong magnetic order, or give one to a crystal that really has none."], "caution": "Some of these results are doubtful; see the notes after them.", "structure": {"cell": {"a": 5.184, "b": 8.037, "c": 8.315, "beta": 92.65}, "sites": [["K", "4e", 0.4226, 0.1845, 0.7112], ["Cu", "2a", 0, 0, 0], ["H", "4e", 0.1374, 0.6706, 0.0536], ["F", "4e", 0.0932, 0.2291, 0.9608], ["F", "4e", 0.1647, 0.0079, 0.1921], ["F", "4e", 0.2855, 0.5668, 0.4123], ["F", "4e", 0.3007, 0.6098, 0.0613]], "relaxed_in": "r²SCAN", "starting_structure": "a guess, made by putting other elements into another crystal's structure, and relaxing or resizing it with learned potentials"}, "values": {"refractive_index_at_long_wavelengths": 1.59, "electronic_permittivity": 2.53, "refractive_index_at_589_nm": 1.66, "refractive_index_at_589_nm_by_polarisation": {"along b": 1.62, "nearly perpendicular to the ab plane": 1.67, "at 6° from a": 1.68}, "birefringence_at_long_wavelengths": 0.06, "birefringence_at_589_nm": 0.06, "abbe_number": null, "onset_of_direct_absorption_at_1_per_μm_eV": 2.64, "onset_above_band_gap_eV": 0.05, "onset_of_direct_absorption_at_10_per_μm_eV": 3.69, "direct_absorption_at_589_nm_per_μm": 0, "efficiency_of_an_ideal_solar_cell_0.5_μm_thick_by_direct_absorption_percent": 4.6}, "ground_state": {"method": "r²SCAN", "program": "dft", "energy_above_hull_meV_per_atom": 0, "magnetic_order": "ferromagnetic", "kind_of_order_is_decided_in_this_method": false}, "notes_on_the_results": {"notes": ["Every transition is moved up by 1.65 eV, which makes the least direct gap 2.59 eV, as in HSE06. That is also its band gap.", "The transition across r²SCAN's least direct gap, at the zone-boundary point k = (0.5, 0, 0), is forbidden or nearly so: its Kane energy 2|p|²/m is under 0.01 eV. The first transition at that point whose mean Kane energy is 1 eV or more lies 2.92 eV higher.", "Some polarisation reaches 1 per μm at 2.62 eV, and each has done so by 3.33 eV. But they don't all reach it at once until 3.64 eV.", "Up to 10 eV, the mean ε₂, smoothed by 0.1 eV, has peaks of 3.3 at 4.2 eV, 0.68 at 4.9 eV, 4.4 at 5.6 eV and 5.2 at 6.1 eV.", "The mean index rises by 0.0789 from 656 to 486 nm, for an Abbe number of 8.3, which doesn't count, since the crystal absorbs at or near those wavelengths.", "Sunlight (AM1.5G) offers 5.2 mA/cm² above the band gap of 2.59 eV, of which a film 500 nm thick on a mirror, with no reflection at its front, absorbs 2.2. With only the radiative loss of a perfect absorber with that gap, a film's efficiency would be 4.6%. That is as uncertain as the absorption near the edge.", "The shift exceeds the gap that it corrects, so the strength of the absorption near the edge is uncertain. Where that absorption is strong, the index is uncertain too, even at long wavelengths. In a magnet one shift for all transitions is crude, and those within an ion's own shell, which colour many such crystals, are missing.", "The remaining notes are on the crystal's structure and ground state.", "The magnetic order is undecided, since the lowest states are too close to rank with confidence.", "Without a U, the gap in r²SCAN of a compound with moments on an open d shell can be several times too narrow."]}, "run_times": {"this_property": ["HSE06 single point with band energies (26 atoms, 24 k-points, bands at 5 k-points, spin-polarised): 63 s on 16 vCPUs (Intel Xeon).", "r²SCAN single point with independent-particle optics (26 atoms, 112 k-points, 172 bands, k·p interpolation between the k-points, spin-polarised): 37 s on 16 vCPUs (AMD EPYC).", "r²SCAN single point with independent-particle optics (26 atoms, 112 k-points, 1 k-point for the optics, 34 empty bands, spin-polarised): 44 s on 16 vCPUs (AMD EPYC).", "Together these used 38 vCPU-minutes."]}}